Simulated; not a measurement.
{"formula": "SrMnSb2", "space_group": "P4/nmm", "property": "magnetic ground state among collinear orders", "method": {"name": "r²SCAN+rVV10", "program": "dft", "known_error": "On metals of V to Ni other than oxides and halides in our tests, it told rightly whether a magnet has a net moment or is an antiferromagnet in 82 of 96, made strong magnets' net moments 14% too large on average, and gave moments to 13 of 22 that have no magnetic order. Its competing phases and elements may have used one too. Put on one zero, their energies agreed within 0.13 meV per atom in nine of ten, but about one magnetic run in fifty ended in another state."}, "notes": ["The moments are spins alone, and a site's is that within a sphere whose radius is about 0.4 of its atom's shortest bond.", "The values with spin–orbit coupling rest on a further run, with no atom moved and the spins started along c. All the others leave it out.", "r²SCAN+rVV10 can give a metal moments that are too large, or that the real one lacks, and can choose the wrong order."], "caution": "Some of these results are doubtful; see the notes after them.", "values": {"magnetic_order": "antiferromagnetic", "kind_of_order_is_decided_in_this_method": true, "net_moment_μB_per_formula_unit": 0.0, "site_moments_μB": {"Mn": [4.13, -4.13]}, "with_spin_orbit": {"sizes_of_spin_moments_μB": {"Mn": 4.13}}, "without_it_on_the_same_k_points": {"sizes_of_spin_moments_μB": {"Mn": 4.13}}, "list_of_orders": [{"order": "the ground state's order (spins opposed in all of the Mn–Mn pairs at 3.12 Å, none at 4.41 Å and none at 11.66 Å)", "energy_meV_per_magnetic_atom": -309}, {"order": "spins opposed in all of the Mn–Mn pairs at 3.12 Å, none at 4.41 Å and all at 11.66 Å", "energy_meV_per_magnetic_atom": -307}, {"order": "spins opposed in half of the Mn–Mn pairs at 3.12 Å, all at 4.41 Å and all at 11.66 Å", "energy_meV_per_magnetic_atom": -240}, {"order": "spins opposed in half of the Mn–Mn pairs at 3.12 Å, all at 4.41 Å and none at 11.66 Å", "energy_meV_per_magnetic_atom": -239}, {"order": "parallel spins", "energy_meV_per_magnetic_atom": 0}]}, "structure": {"origin_choice": 2, "cell": {"a": 4.391, "c": 11.572}, "sites": [["Sr", "2c", 0.25, 0.25, 0.2734], ["Mn", "2a", 0.75, 0.25, 0], ["Sb", "2b", 0.75, 0.25, 0.5], ["Sb", "2c", 0.25, 0.25, 0.8567]], "relaxed_in": "r²SCAN+rVV10", "starting_structure": "a calculated one from the Materials Project"}, "ground_state": {"method": "r²SCAN+rVV10", "program": "dft", "energy_above_hull_meV_per_atom": 0}, "notes_on_the_results": {"notes": ["By their coarse meshes of k-points, the list's energies can be several meV off.", "Spins are opposed in all of the Mn–Mn pairs at 3.11 Å and in none at 4.39 Å. The spins form alternating (100) layers, 2.2 Å apart.", "This is the lowest state found from eight collinear starts. The list's distances and energies, per Mn, are from rougher runs with fewer k-points, on the structure relaxed from parallel spins. With the two compared states relaxed and with the full k-points, this state lies 324 meV per Mn below parallel spins. The list leaves out further states, from −195 up."]}}